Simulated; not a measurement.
{"formula": "TiTaV2O6", "space_group": "P1", "property": "phonon spectrum", "method": {"name": "harmonic phonons by finite displacements in r²SCAN+U", "program": "The DFT code for the forces and phonopy 4.13 for the dynamical matrices, with our own scripts for the force constants, their interpolation and the sums", "known_error": "In our tests of r²SCAN on magnetic insulators, mostly with a U, the highest optical frequency at Γ, without any longitudinal shift, was typically 1% from the measured one and at worst 35% (17 crystals), and the entropy, which lacks the spins' part, up to 22% too low (4). Those tests had phonopy's usual interpolation, and not this one, which hasn't been tested against measurement. It's least sure for the softest sound waves, which it can make too stiff or too soft, and so for the displacements, above all in layers, chains or molecules."}, "notes": ["The force constants are from frozen waves at 8 distinct wavevectors, on a superlattice that is at least 10 Å across.", "The LO–TO splitting is from Born charges and ε∞ found by perturbation theory with PBEsol+U, on the crystal as relaxed in PBEsol+U, with a U of 4 eV on Ti and 2.4 eV on V, so the longitudinal modes and the highest frequency are less sure than the rest.", "The optical frequencies at Γ are without the shift of the longitudinal modes.", "The sums over the modes are given whether or not the crystal survives to each temperature, and leave out anharmonicity, thermal expansion and the spins' part.", "An instability between the calculated wavevectors could be missed, as could a weak one to a uniform strain.", "The Debye temperature is that of a Debye spectrum with the same mean frequency, and can lie far from the usual one, which rests on the sound waves.", "Wavevectors q are in the reciprocal axes of the conventional cell.", "The values leave out spin–orbit coupling.", "The remaining notes are on the crystal's structure and ground state.", "In our tests on oxides, the gap in r²SCAN with a U missed measured ones by 0.5 eV on average, and was about as often too wide as too narrow.", "r²SCAN+U can choose the wrong magnetic order, or give one to a crystal that really has none.", "With a U, an order of the d orbitals can distort a crystal far more than it really does."], "caution": "Some of these results are doubtful; see the notes after them.", "values": {"has_imaginary_modes": false, "highest_frequency_cm-1": 712, "optical_frequencies_at_gamma_cm-1": [170, 179, 185, 236, 250, 250, 267, 272, 305, 310, 314, 341, 366, 369, 375, 424, 435, 440, 459, 472, 499, 533, 540, 550, 601, 604, 702], "highest_longitudinal_frequency_at_gamma_cm-1": 712, "frequencies_at_zone_boundary_cm-1": {"q = (1/2, 1/2, 1/2)": [90, 107, 125, 160, 172, 181, 193, 213, 242, 254, 286, 308, 317, 330, 334, 369, 374, 393, 429, 441, 451, 472, 488, 499, 516, 537, 567, 611, 664, 688], "q = (1/2, 0, 0)": [93, 102, 126, 160, 175, 182, 198, 214, 242, 257, 287, 303, 320, 335, 340, 365, 370, 387, 432, 436, 451, 460, 493, 502, 524, 534, 560, 623, 654, 691], "q = (0, 1/2, 1/2)": [95, 100, 114, 162, 174, 184, 189, 220, 245, 251, 286, 310, 323, 333, 342, 364, 373, 389, 440, 445, 454, 465, 482, 505, 519, 539, 559, 610, 662, 685], "q = (1/2, 1/2, 0)": [105, 114, 137, 160, 174, 199, 213, 241, 262, 266, 277, 290, 300, 307, 335, 348, 384, 389, 432, 444, 459, 472, 480, 515, 540, 566, 574, 608, 648, 677], "q = (1/2, 0, 1/2)": [107, 116, 135, 159, 174, 191, 221, 242, 256, 271, 277, 289, 293, 315, 334, 348, 374, 392, 431, 446, 451, 458, 487, 511, 538, 567, 578, 617, 643, 682], "q = (0, 0, 1/2)": [108, 109, 150, 161, 162, 206, 232, 235, 242, 269, 276, 286, 315, 323, 347, 352, 359, 364, 427, 438, 452, 476, 485, 534, 548, 550, 594, 596, 650, 705], "q = (0, 1/2, 0)": [108, 113, 139, 159, 168, 203, 224, 239, 256, 269, 285, 289, 292, 303, 324, 346, 382, 393, 439, 447, 455, 458, 493, 503, 547, 566, 578, 613, 645, 682]}, "dispersion_cm-1": {"(ζ, 0, 0)": {"ζ = 0": [0, 0, 0, 170, 180, 202, 236, 250, 253, 267, 273, 306, 310, 324, 341, 368, 369, 381, 433, 435, 442, 460, 489, 525, 537, 549, 579, 602, 652, 706], "ζ = 1/4*": [64, 68, 130, 163, 175, 197, 215, 226, 244, 266, 288, 296, 315, 327, 338, 362, 371, 383, 429, 436, 451, 464, 492, 514, 535, 553, 563, 609, 656, 698], "ζ = 1/2": [93, 102, 126, 160, 175, 182, 198, 214, 242, 257, 287, 303, 320, 335, 340, 365, 370, 387, 432, 436, 451, 460, 493, 502, 524, 534, 560, 623, 654, 691]}, "(0, ζ, 0)": {"ζ = 0": [0, 0, 0, 175, 180, 203, 236, 250, 256, 269, 272, 306, 310, 318, 341, 367, 374, 380, 430, 435, 456, 461, 494, 518, 540, 543, 576, 604, 653, 705], "ζ = 1/4*": [68, 72, 116, 171, 181, 194, 223, 238, 250, 276, 282, 293, 306, 316, 329, 356, 380, 387, 434, 439, 456, 462, 491, 510, 546, 555, 577, 605, 649, 695], "ζ = 1/2": [108, 113, 139, 159, 168, 203, 224, 239, 256, 269, 285, 289, 292, 303, 324, 346, 382, 393, 439, 447, 455, 458, 493, 503, 547, 566, 578, 613, 645, 682]}, "(0, 0, ζ)": {"ζ = 0": [0, 0, 0, 174, 181, 189, 244, 250, 252, 267, 272, 308, 314, 335, 345, 366, 369, 376, 424, 435, 440, 470, 474, 527, 540, 548, 600, 603, 640, 712], "ζ = 1/4*": [65, 67, 106, 167, 189, 194, 220, 239, 246, 282, 286, 302, 314, 316, 343, 358, 368, 372, 423, 437, 446, 474, 480, 530, 544, 549, 596, 600, 645, 709], "ζ = 1/2": [108, 109, 150, 161, 162, 206, 232, 235, 242, 269, 276, 286, 315, 323, 347, 352, 359, 364, 427, 438, 452, 476, 485, 534, 548, 550, 594, 596, 650, 705]}}, "density_of_states": {"bin_width_cm-1": 40, "percent_of_modes": [0, 1, 6, 4, 10, 6, 7, 11, 8, 8, 5, 9, 6, 7, 4, 3, 3, 3]}, "mean_frequency_cm-1": 362, "mean_frequency_by_element_cm-1": {"Ti": 276, "Ta": 166, "V": 260, "O": 443}, "debye_temperature_of_the_mean_frequency_K": 695, "widest_gap_cm-1": 30, "branch_groups": [{"branches": 18, "range_cm-1": [0, 393], "kinetic_energy_percent": {"O": 39, "V": 30, "Ta": 16, "Ti": 16}}, {"branches": 10, "range_cm-1": [423, 623], "kinetic_energy_percent": {"O": 91}}, {"branches": 1, "range_cm-1": [638, 664], "kinetic_energy_percent": {"O": 93}}, {"branches": 1, "range_cm-1": [677, 712], "kinetic_energy_percent": {"O": 98}}], "zero_point_energy_meV_per_atom": 67.4, "vibrational_free_energy_meV_per_atom": {"50 K": 67, "100 K": 66, "200 K": 59, "298 K": 44, "600 K": -36, "1000 K": -198}, "vibrational_entropy_J_per_K_mol_atoms": {"50 K": 0.7, "100 K": 3.5, "200 K": 10.8, "298 K": 17.6, "600 K": 32.6, "1000 K": 44.8}, "isochoric_heat_capacity_J_per_K_mol_atoms": {"50 K": 1.9, "100 K": 6.6, "200 K": 14.8, "298 K": 19.1, "600 K": 23.2, "1000 K": 24.3}, "isochoric_specific_heat_at_298_K_J_per_g_K": 0.447, "mean_on_site_force_constant_N_per_m": {"Ti": 246, "Ta": 434, "V": 234, "O": 204}, "rms_displacement_along_one_axis_at_298_K_Å": {"Ti": 0.063, "Ta": 0.057, "V": 0.064, "O": 0.073}, "rms_displacement_along_one_axis_at_0_K_Å": {"Ti": 0.039, "Ta": 0.027, "V": 0.039, "O": 0.053}, "rms_displacement_by_axis_at_298_K_Å": {"Ti": {"a": 0.064, "b": 0.063, "c": 0.064}, "Ta": {"a": 0.058, "b": 0.058, "c": 0.056}, "V": {"a": 0.064, "b": 0.064, "c": 0.064}, "O": {"a": 0.072, "b": 0.073, "c": 0.073}}}, "structure": {"cell": {"a": 5.17, "b": 5.182, "c": 5.594, "alpha": 89.44, "beta": 62.53, "gamma": 60.09}, "sites": [["Ti", "1a", 0, 0, 0], ["Ta", "1a", 0.9937, 0.4996, 0.4954], ["V", "1a", 0.3836, 0.3073, 0.9068], ["V", "1a", 0.388, 0.8087, 0.4067], ["O", "1a", 0.1645, 0.6049, 0.699], ["O", "1a", 0.171, 0.7216, 0.2022], ["O", "1a", 0.4913, 0.122, 0.2115], ["O", "1a", 0.5226, 0.8819, 0.6952], ["O", "1a", 0.8875, 0.3962, 0.2108], ["O", "1a", 0.8929, 0.2248, 0.7027]], "relaxed_in": "r²SCAN+U (U = 1.4 eV on Ti and 1 eV on V)", "starting_structure": "a calculated one from the Alexandria database"}, "ground_state": {"method": "r²SCAN+U", "program": "dft", "energy_above_hull_meV_per_atom": 22, "magnetic_order": "antiferromagnetic"}, "notes_on_the_results": {"notes": ["For the interpolation, each force constant, apart from the dipoles' part, which is summed by Ewald's method, is shared among its pair's periodic images, with weights that fall as the seventh power of their distance, and the shares are then adjusted to meet Born and Huang's conditions of rotational invariance and zero stress. That leaves the modes at the superlattice's own wavevectors as they were calculated.", "The zone's boundary is listed only where a wave doubles the cell. The softest mode there has 64% of its kinetic energy on Ta, 13% on V, 13% on O and 10% on Ti. Ta moves furthest.", "The forces are those of its calculated antiferromagnetic order at 0 K.", "Its d or f orbitals are ordered, and how its modes split depends on which of their states the search found.", "The dispersion's lines are in the reciprocal axes of the conventional cell, and run from Γ up to the wave that doubles the primitive cell. A point with * is interpolated, which is least sure for the lowest branches, and can make a real mode imaginary, or an imaginary one real. At ζ = 0 the longitudinal modes have their shift for that direction.", "The remaining notes are on the crystal's structure and ground state.", "The crystal's relaxation began in space group R3 with 10 atoms in the primitive cell, and didn't keep that symmetry.", "The lowest calculated mixture of competing phases rests on the fitted energy of V, with which that metal's compounds are usually off by 0.1 eV for each of its atoms, and seldom by over 0.3. Alloys and other metal-rich compounds of V are left out in r²SCAN+U, and one of them might lower the mixture."]}, "run_times": {"this_property": ["r²SCAN+U single point, 280 runs (spin-polarised): from 13 s (20 atoms, 108 k-points) to 2.0 min (40 atoms, 54 k-points) on 16 vCPUs, summing to 3.4 h.", "PBEsol+U single point, 4 runs (20 atoms, spin-polarised): from 12 s (24 k-points, light settings) to 57 s (48 k-points) on 4 vCPUs (Intel Xeon), summing to 2.0 min.", "PBEsol+U single point (20 atoms, 168 k-points, spin-polarised): 26 s on 16 vCPUs (AMD EPYC).", "PBEsol+U search for the lowest filling of the orbitals, 2 runs (20 atoms, 12 k-points, spin-polarised, light settings): 13 to 72 s each on 4 vCPUs (Intel Xeon).", "PBEsol+U relaxation (20 atoms, 48 k-points, spin-polarised, 6 steps): 27 s on 16 vCPUs (AMD EPYC).", "PBEsol+U single point with band energies, 2 runs (20 atoms, 168 k-points, spin-polarised): 20 s (bands at 22 k-points) and 51 s (bands at 134 k-points) on 16 vCPUs (AMD EPYC).", "PBEsol+U DFPT permittivity and Born charges with their ground state (20 atoms, 96 k-points, further k-points of its own for the field's response, spin-polarised): 2.8 min on 16 vCPUs (AMD EPYC).", "phonopy, phonon spectrum and thermal properties from given force constants (10 atoms): 6 s on 4 vCPUs (Intel Xeon).", "phonopy, phonon spectrum and thermal properties from given force constants (10 atoms): 49 s on 1 vCPU (Intel Xeon).", "phonopy, phonon density of states from given force constants (10 atoms): 21 s on 1 vCPU (Intel Xeon).", "phonopy, phonon dispersion from given force constants (10 atoms): 1 s on 1 vCPU (Intel Xeon).", "Together these used 56 vCPU-hours."]}}